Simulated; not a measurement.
{"formula": "Zn3BeS4", "space_group": "I-42m", "property": "barrier to an ion's migration", "of": {"ion": "Zn", "charge": 2, "mechanism": "vacancy", "path": "the easiest"}, "method": {"name": "HSE06 in a supercell, on paths from nudged elastic bands in the learned potential PET-MAD", "program": "The DFT code, with UPET 0.3.1 and ASE 3.30 for the paths", "known_error": "In our tests on 21 barriers of charged defects in insulators, nearly all of them vacancies, HSE06 missed the measured one by 0.16 eV on average and was too low in 17, where r²SCAN missed by 0.13 eV."}, "notes": ["The barrier is the least energy, above the lowest form of one isolated vacancy, at which the hops that were found join into an endless path. The energy to make the vacancy, its binding to other defects, and zero-point motion are left out.", "The supercell has 64 atoms and repeats every 10.5 Å, with the crystal's lattice held. The vacancy is made by removing Zn²⁺, against a uniform background charge, so no polaron goes with it. The lattice is r²SCAN's, and HSE06's own could give another barrier. The potential has no notion of charge, so its own energies may be those of another charge.", "The potential's own figures and the size corrections come from structures that the learned potential PET-MAD relaxed and DFT didn't. The potential was trained on r²SCAN, and has no notion of charge.", "Each energy has its own size correction, for the strain between the defect and its periodic copies, which the potential finds in a cell of 320 atoms. By a sum over point charges, the charge's interaction with its copies makes the barrier too high by about 0.6 eV divided by the static permittivity, which wasn't calculated.", "HSE06 samples the supercell's whole zone with one special k-point.", "An element's sites are numbered in the order in which the structure lists them.", "The search follows a limited number of forms and hops, and can miss a lower path.", "Fixed settings of the search for hops, unless a run says otherwise: BFGS relaxes the defect's forms to 0.015 eV/Å or for 150 steps, whichever comes first. Each hop is first relaxed halfway along, in up to 5 of the roomiest ways past the atoms in between. Only hops that may bear on a barrier, and a few more, get a band, by one of those ways. Another way gets one only if its middle lies below that band's top, so a lower way can be missed. A band starts with 5 to 9 images between its ends, and has springs of 1 eV/Å² and the improved tangent. FIRE moves it to 0.3 eV/Å or for 25 steps, and then, with its top image climbing and looser limits for the others, to 0.04 eV/Å or for 80 steps. A band that passes a resting place is split there. A top image that hasn't settled is then moved on its own, by BFGS. A hop is given up if its ends relax to other places, if over 0.12 eV/Å is left on its top image, or if an atom jumps over 2.2 Å between images. In a larger cell BFGS relaxes each form and saddle to 0.01 eV/Å or for 110 steps, with a saddle kept from moving along its unstable mode, or along its band if none is found. It counts as lost there if its fastest atom's distance to one of its 4 nearest neighbours changes by over 0.3 Å. Any band still running 120 minutes into the search is stopped, and so is any relaxation at 180 minutes.", "Fixed settings of the denser bands in PET-MAD: up to 12 hops that still have no saddle, and may decide the easiest path or the barrier that was asked for, get such bands from two starts, and keep the lower. Those have 7 to 35 images between their ends, whatever number the run has set, and springs of 5 eV/Å². FIRE moves them whole for up to 250 steps, and only then do their top images climb, by BFGS. They are given up 220 minutes into the search, and in this potential the search's other two limits on time are 180 minutes longer than usual.", "Fixed settings of DFT's correction of a hop: it takes up to 10 quasi-Newton steps, which start from the potential's force constants and move no atom over 0.2 Å. They end once the next is predicted to change the energy by under 0.02 eV, or 0.06 after the last that is allowed, and that change is added. A saddle whose first forces reach 0.15 eV/Å (rms) is also tested by a step off it, if any step is left. HSE06 takes its own such steps after the semilocal functional's, from that one's geometry and force constants wherever it has settled the cell.", "The remaining notes are on the crystal's structure and ground state.", "The gap in r²SCAN is typically 20 to 30% too narrow, by our tests."], "values": {"barrier_eV": 1.08, "path_crosses_the_crystal": "in all three directions", "hops_calculated_in_DFT": [{"between": "Zn1 and Zn2", "length_Å": 3.71, "direction": "along ⟨201⟩", "saddle_above_the_lowest_form_eV": 1.08}, {"between": "Zn2 and Zn2", "length_Å": 3.72, "direction": "along ⟨110⟩", "saddle_above_the_lowest_form_eV": 1.24}], "energy_above_the_lowest_form_eV": {"Zn1": 0.0, "Zn2": 0.1}, "neighbours_of_the_moving_ion": {"at_the_limiting_saddle": "3 S at 2.21 to 2.52 Å, 2 more S at 2.67 to 2.82 Å and 1 Be at 2.86 Å", "nearest_other_atom_there": "Zn at 2.97 Å", "nearest_S_there_had_they_not_moved": "1.98 to 2.62 Å", "nearest_S_when_it_is_on_its_lattice_site": "4 at 2.32 Å"}, "size_correction_in_the_barrier_eV": -0.02, "by_the_learned_potential_alone": {"barrier_eV": 1.11, "energies_along_the_limiting_hop_without_size_correction_eV": [0.0, 0.23, 0.66, 1.01, 1.13, 1.0, 0.66, 0.27, 0.05], "limiting_hop_bows_by_Å": 0.6}}, "structure": {"cell": {"a": 5.262, "c": 10.485}, "sites": [["Zn", "2a", 0, 0, 0], ["Zn", "4d", 0, 0.5, 0.25], ["Be", "2b", 0, 0, 0.5], ["S", "8i", 0.2329, 0.2329, 0.382]], "relaxed_in": "r²SCAN", "starting_structure": "a calculated one from the Alexandria database"}, "ground_state": {"method": "r²SCAN", "program": "dft", "energy_above_hull_meV_per_atom": 12, "magnetic_order": "none"}, "notes_on_the_results": {"notes": ["As the potential relaxes it, without DFT, the vacancy is lowest at Zn1. It is 0.07 eV higher at Zn2.", "For comparison, r²SCAN by the DFT code puts the limiting saddle 1.11 eV above the same form of the vacancy, with the same correction for the cell's size, where HSE06 has 1.08. r²SCAN's forces were already small for the vacancy, which it left as the potential had relaxed it.", "On the vacancy as the potential had relaxed it, HSE06 found forces of 0.09 eV/Å (rms), and took 1 step, which moved atoms by up to 0.03 Å. On the saddle as r²SCAN had relaxed it, HSE06 found forces of 0.11 eV/Å (rms), and took 1 step, which moved atoms by up to 0.02 Å.", "Of 5 candidate hops, the potential has a finished band for 2. Those with no finished band include one from Zn1 to Zn1, of 5.26 Å along a, whose roughly relaxed middle lies at 2.07 eV.", "In the supercell the potential has 1.13 eV for the saddle that limits its own easiest path, and on the same structures, with no atom moved, a second potential, PET-OMat, has 1.06 eV."]}, "run_times": {"this_property": ["HSE06 single point, 9 runs: from 7 s (8 atoms, 3×3×3 k-mesh) to 48 s (63 atoms, 1 k-point, charged cell) on 16 vCPUs (AMD EPYC), summing to 5.2 min.", "r²SCAN single point, 8 runs: from 5 s (8 atoms, 3×3×3 k-mesh) to 19 s (63 atoms, 1 k-point, charged cell) on 4 vCPUs (AMD EPYC), summing to 1.9 min.", "The learned potential PET-MAD, relaxations and nudged elastic bands for a vacancy's hops, then single points of the smaller cell in PET-OMat (63 atoms, at least 2 paths, minima and saddles relaxed again with 319 atoms): 2.8 min on 16 vCPUs (AMD EPYC).", "The learned potential PET-MAD, finite-difference Hessian to precondition DFT's steps, 4 runs (63 atoms): 34 to 38 s each on 4 vCPUs (Intel Xeon), summing to 2.5 min.", "Together these used 2.4 vCPU-hours."]}}